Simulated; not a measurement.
{"subject": "Diffusion of one Mo adatom on Ru(10-10)", "series": ["Adatoms on Ru(10-10), in which the adatom changes", "Mo adatoms on metals' hcp (10-10) faces, in which the substrate's metal changes"], "substrate": "The cell has Ru₆₄ and one adatom, in 10.76 × 8.49 Å at 90°, and is 23.3 Å high. It was cut from the hcp crystal (a = 2.691 Å in PBEsol, and r²SCAN+rVV10's c/a of 1.577), with close-packed rows along x, and its lowest 24 atoms are held. The clean slab was relaxed in each semilocal method, also from one random shake, which found nothing lower by over 0.02 eV. No other reconstruction was tried, whatever the real face does.", "method": {"PBEsol": "Plane-wave PAW in the DFT code, with a cutoff of 420 eV (the middle of a smooth one), 3 × 4 k-points shifted off Γ, Gaussian smearing of 0.15 eV extrapolated to zero, and a dipole correction. Sites and saddles were run without spin, unless a test of each found a lower magnetic state. Each site and saddle is converged to 0.03 eV/Å on DFT's own forces, and each saddle's DFT curvature along its path is negative or nearly zero, unless a doubt says otherwise. Forces had an SCF tolerance of 1e-6 eV an atom, which is looser than the default. Each energy had the default, and the program's search for lower electronic states. In a magnetic slab that search keeps the order of the slab's moments.", "r²SCAN+rVV10": "Converged in the same way at its own lattice constant (+0.2%), with a cutoff of 450 eV. Its points began at PBEsol's, and it had no search of its own for other sites or paths.", "RPBE": "Converged in the same way at its own lattice constant (+1.6%), with a cutoff of 420 eV. Its points began at PBEsol's, and it had no search of its own for other sites or paths.", "search": "The learned potential PET-MAD-S v1.6.0 and then PET-OMAD-S v1.0.0, corrected to this case's 39 PBEsol points, proposed the structures. From 10 unlike places it found 2 sites and traced 3 paths between sites, and 1 exchange with one surface atom, of which DFT followed the lowest if it came within about 0.6 eV of the hops. Every energy here is DFT's, but which sites a saddle joins, and the stability of each point in other directions, rest on that corrected potential.", "left_out": "The energies have no zero-point or thermal part, and no spin–orbit coupling. The cell is neutral, and the surface has no defects but those named."}, "known_errors": ["Against 87 measured barriers on flat faces, mostly of metals, r²SCAN+rVV10's median error is 26% (0.08 eV), more often too high than too low, which misses our mark of 20%. Between cases that share an adatom or a substrate and differ by over 0.1 eV, it has the right order in 169 of 186 pairs, with a mean error of 47% of the mean difference. The measurements have errors too, and those of different laboratories sometimes differ severalfold. On the 67 that all three have, the median errors are 25% in r²SCAN+rVV10, 26% in PBEsol and 19% in RPBE.", "Against 26 measured adsorption energies of metal atoms, nearly all on metals, r²SCAN+rVV10's median error is 26% (0.53 eV; always guessing the measured median gives 15%), and it binds too strongly in 21. That misses our mark of 10%.", "A harder search from other starts, begun on another potential, was made for 24 random cases of this sort. It changed none of 31 barriers by over 0.03 eV, and 2 more had a value in only one of the searches. Rearranged structures are only met by chance, and it met one over 0.1 eV below the usual search's lowest in 1 of those cases. In one its lowest site was 1.6 eV (20%) higher.", "In 15 random cases on flat metals, two more layers with a finer k-mesh and more vacuum changed barriers by a mean of 0.01 eV (2% of their mean size) and at most 0.03 eV, and adsorption energies by a mean of 0.04 eV (1% or less of their mean size) and at most 0.14 eV. In 1 case the larger cell gave no barrier. In one more the two cells' lowest sites were unlike structures, 2.8 eV apart.", "In 11 random cases on flat metals, a wider cell changed barriers by a mean of 0.01 eV (3% of their mean size) and at most 0.07 eV, and adsorption energies by a mean of 0.04 eV (1% of their mean size) and at most 0.11 eV. In one more the two cells' lowest sites were unlike structures, 1.1 eV apart."], "meanings": "An adsorption energy is from the clean slab and the free atom, and is negative where the atom binds. A barrier for hopping is the highest saddle on the lowest route that was found from the adatom's lowest site to a copy of it, less that site's energy. A structure counts as rearranged, and not as a site, if an atom of the slab has left its place, or if the adatom lies over 2 Å below where it would touch the slab from above (by covalent radii). In an exchange the adatom takes a surface atom's place, and that atom becomes the adatom. Its barrier also counts from the lowest site.", "doubts": ["Some of these results are doubtful; see the notes after them."], "energies_eV": {"barrier for hopping, in the easiest direction": {"PBEsol": 0.399, "r²SCAN+rVV10": 0.455, "RPBE": 0.387}, "barrier for hopping, in any other direction": {"PBEsol": 1.19, "r²SCAN+rVV10": 1.219, "RPBE": 0.993}, "barrier for exchange with a surface atom": {"PBEsol": 1.758, "r²SCAN+rVV10": 1.636, "RPBE": 1.494}, "adsorption energy": {"PBEsol": -6.377, "r²SCAN+rVV10": -5.216, "RPBE": -4.952}}, "agreement_between_methods": ["The barrier for hopping spans 0.068 eV among these 3 methods, or 16% of their mean size.", "The adsorption energy spans 1.425 eV among these 3 methods, or 26% of their mean size.", "Of the easiest hop and exchange, the easiest hop is lower in PBEsol, r²SCAN+rVV10 and RPBE.", "They agree on the sign of each energy that more than one of them gives."], "rates_per_second": {"about": "At 25, 100, 250 and 400 °C, for crossing one copy of that saddle from the site that its barrier counts from, by transition-state theory with no tunnelling or recrossing. Every method takes PBEsol's prefactors, which treat the adatom alone, on a held slab, as a quantum harmonic oscillator. The prefactors haven't been checked against measurements, and an error of 0.1 eV in a barrier changes a rate 49-fold at 25 °C and 5.6-fold at 400 °C.", "hopping, in the easiest direction": {"prefactor": "3.7e12, 3.7e12, 3.7e12, 3.7e12 (from vibrations of 2.5, 3.3 and 7.0 THz at the site, and 2.1 and 7.4 THz across the saddle)", "PBEsol": "6.6e5, 1.5e7, 5.2e8, 3.8e9", "r²SCAN+rVV10": "7.5e4, 2.6e6, 1.5e8, 1.4e9", "RPBE": "1.1e6, 2.2e7, 6.8e8, 4.6e9", "fastest_over_slowest": "14, 8.3, 4.5, 3.2"}, "hopping, in any other direction": {"prefactor": "1.5e12, 1.5e12, 1.5e12, 1.5e12 (from vibrations of 2.5, 3.3 and 7.0 THz at the site, and 5.0 and 7.6 THz across the saddle)", "PBEsol": "1.1e-8, 1.3e-4, 5.1e0, 1.8e3", "r²SCAN+rVV10": "3.6e-9, 5.1e-5, 2.7e0, 1.1e3", "RPBE": "2.4e-5, 5.7e-2, 4.0e2, 5.5e4", "fastest_over_slowest": "6.6e3, 1.1e3, 1.5e2, 49"}, "exchange with a surface atom": {"prefactor": "3.7e12, 3.7e12, 3.7e12, 3.7e12 (assumed to be that for hopping in the easiest direction, so these rates may be tenfold off or more)", "PBEsol": "7.1e-18, 6.6e-12, 4.2e-5, 2.5e-1", "r²SCAN+rVV10": "8.2e-16, 2.9e-10, 6.4e-4, 2.1e0", "RPBE": "2.1e-13, 2.4e-8, 1.5e-2, 2.4e1", "fastest_over_slowest": "2.9e4, 3.7e3, 3.5e2, 95"}}, "routes_in_PBEsol": {"barrier for hopping, in the easiest direction": "The route runs along the close-packed rows. On the corrected potential the route has 2 moves, of 1.5 and 1.3 Å, and advances by (-2.7, 0.0) Å.", "barrier for hopping, in any other direction": "The route runs across the close-packed rows. On the corrected potential the route has 3 moves, of 1.3, 3.3 and 1.3 Å, and advances by (0.0, -4.2) Å.", "barrier for exchange with a surface atom": "On the corrected potential the Ru atom that is pushed out ends 4.3 Å from where the adatom was, across the close-packed rows."}, "sites_and_saddles_in_PBEsol": {"lowest site": {"place": "a long bridge, in the trough", "nearest_neighbours_A": "1 Ru at 2.43, 1 Ru at 2.44, 2 Ru at 2.50", "height_over_the_clean_slab's_outermost_atom_A": 1.37, "most_displaced_atom_of_the_slab": "Ru, by 0.05 Å", "adatom's_Bader_charge_e": 0.49, "adatom's_Hirshfeld_moment_muB": 0.0, "change_in_the_work_function_eV": -0.5, "atoms_around_the_adatom_A": "Mo 0.00 0.00 0.00; Ru 1.38 0.00 -2.00; Ru -1.39 0.00 -2.00; Ru 0.00 -2.11 -1.33; Ru 0.00 2.11 -1.33; Ru 2.69 -2.15 -1.33; Ru 2.69 2.15 -1.33; Ru -2.69 2.15 -1.33; Ru -2.69 -2.15 -1.33"}, "saddle of the hop in the easiest direction": {"energy_over_the_lowest_site_eV": 0.399, "place": "0.4 Å from a hollow of the trough", "nearest_neighbours_A": "1 Ru at 2.26, 1 Ru at 2.44", "height_over_the_clean_slab's_outermost_atom_A": 1.39, "most_displaced_atom_of_the_slab": "Ru, by 0.18 Å", "adatom's_Bader_charge_e": 0.47, "adatom's_Hirshfeld_moment_muB": 0.0, "change_in_the_work_function_eV": -0.42, "adatom's_rough_share_of_the_motion_along_the_path": 0.96, "atoms_around_the_adatom_A": "Mo 0.00 0.00 0.00; Ru -0.30 0.32 -2.22; Ru 1.05 -1.77 -1.32; Ru -1.61 -1.78 -1.32; Ru 1.01 2.37 -1.33; Ru 2.42 0.30 -2.03; Ru -1.61 2.40 -1.34; Ru -3.00 0.30 -2.03; Ru -0.30 -1.84 -3.63"}, "saddle of the hop in another direction": {"energy_over_the_lowest_site_eV": 1.19, "place": "a short bridge, on a row", "nearest_neighbours_A": "2 Ru at 2.20", "height_over_the_clean_slab's_outermost_atom_A": 1.69, "most_displaced_atom_of_the_slab": "Ru, by 0.16 Å", "adatom's_Bader_charge_e": 0.44, "adatom's_Hirshfeld_moment_muB": 0.0, "change_in_the_work_function_eV": -0.7, "adatom's_rough_share_of_the_motion_along_the_path": 0.95, "atoms_around_the_adatom_A": "Mo 0.00 0.00 0.00; Ru 1.49 0.00 -1.62; Ru -1.49 0.00 -1.62; Ru 0.00 -2.10 -2.30; Ru 0.00 2.10 -2.30; Ru 0.00 0.00 -3.90; Ru 2.72 -2.13 -2.35; Ru 2.72 2.13 -2.35; Ru -2.72 -2.13 -2.35; Ru -2.72 2.13 -2.35"}, "saddle of the exchange": {"energy_over_the_lowest_site_eV": 1.758, "nearest_neighbours_A": "1 Ru at 2.30, 2 Ru at 2.35", "height_over_the_clean_slab's_outermost_atom_A": 0.91, "most_displaced_atom_of_the_slab": "Ru, by 1.61 Å, with its neighbours 1 Mo at 2.30, 2 Ru at 2.41 Å", "adatom's_Bader_charge_e": 0.58, "adatom's_Hirshfeld_moment_muB": 0.0, "change_in_the_work_function_eV": -0.38, "adatom's_rough_share_of_the_motion_along_the_path": 0.53, "atoms_around_the_adatom_A": "Mo 0.00 0.00 0.00; Ru 0.00 -2.29 0.15; Ru 1.39 1.06 -1.58; Ru -1.39 1.06 -1.58; Ru 2.66 -1.11 -0.82; Ru -2.66 -1.11 -0.82; Ru 0.00 3.16 -0.87; Ru -1.35 -1.09 -3.13; Ru 1.35 -1.09 -3.13; Ru 1.38 -3.22 -1.59; Ru -1.38 -3.22 -1.58; Ru 0.00 1.01 -3.89"}, "end of the exchange": {"nearest_neighbours_A": "1 Ru at 2.49, 2 Ru at 2.58, 2 Ru at 2.66, 2 Ru at 2.67, 2 Ru at 2.73", "height_over_the_clean_slab's_outermost_atom_A": 0.1, "most_displaced_atom_of_the_slab": "Ru, by 2.59 Å, with its neighbours 1 Mo at 2.49, 1 Ru at 2.52, 1 Ru at 2.53, 1 Ru at 2.54 Å", "place": "in the place of the atom that it pushed out", "adatom's_Bader_charge_e": 0.64, "adatom's_Hirshfeld_moment_muB": 0.0, "change_in_the_work_function_eV": -0.36, "atoms_around_the_adatom_A": "Mo 0.00 0.00 0.00; Ru 0.00 -2.07 1.37; Ru 1.36 -2.06 -0.77; Ru -1.36 -2.06 -0.77; Ru -1.34 0.06 -2.29; Ru 1.34 0.06 -2.29; Ru -1.34 2.19 -0.75; Ru 1.34 2.19 -0.75; Ru -2.73 0.08 -0.05; Ru 2.73 0.08 -0.05; Ru 0.00 -2.06 -3.07; Ru 0.00 2.19 -3.05; Ru 0.00 -4.15 -0.06"}, "other site 1": {"energy_over_the_lowest_site_eV": 0.38, "place": "0.5 Å from a hollow of the trough", "nearest_neighbours_A": "1 Ru at 2.28, 2 Ru at 2.47", "height_over_the_clean_slab's_outermost_atom_A": 1.41, "most_displaced_atom_of_the_slab": "Ru, by 0.16 Å", "adatom's_Bader_charge_e": 0.47, "adatom's_Hirshfeld_moment_muB": 0.0, "change_in_the_work_function_eV": -0.4, "atoms_around_the_adatom_A": "Mo 0.00 0.00 0.00; Ru 0.00 0.50 -2.22; Ru 1.36 -1.59 -1.32; Ru -1.35 -1.59 -1.32; Ru 1.31 2.57 -1.35; Ru -1.31 2.57 -1.35; Ru -2.71 0.48 -2.05; Ru 2.71 0.48 -2.05; Ru 0.00 -1.66 -3.65"}}, "clean_surface": {"work_function_eV": {"PBEsol": 4.86, "r²SCAN+rVV10": 4.87, "RPBE": 4.57}, "top_layer's_d_band_centre_from_the_Fermi_level_eV": {"PBEsol": {"Ru": -1.56}}, "largest_Hirshfeld_moment_of_an_atom_muB": {"PBEsol": 0.0, "r²SCAN+rVV10": 0.99, "RPBE": 0.15}}, "free_atom": {"moment_muB": {"PBEsol": 6.0, "r²SCAN+rVV10": 6.0, "RPBE": 6.0}}, "notes_on_the_results": {"doubts": ["For the saddle of the exchange and clean slab, the program warned in RPBE that it couldn't confirm the electronic state as the lowest.", "The clean slab is magnetic in r²SCAN+rVV10 (up to 0.99 μB on an atom) and RPBE (up to 0.15 μB on an atom), but not in PBEsol. That magnetism may be an error of the functional, which its values then carry."]}, "run_times": ["r²SCAN+rVV10 relaxation of a bulk metal in the DFT code (2 atoms): 12 s on 8 vCPUs (AMD EPYC).", "r²SCAN+rVV10 relaxation of a clean slab (64 atoms): 2,455 s on 16 vCPUs (AMD EPYC).", "PBEsol relaxation of a bulk metal in the DFT code (2 atoms): 8 s on 8 vCPUs (AMD EPYC).", "PBEsol relaxation of a clean slab, 2 runs (64 atoms): 76 to 280 s each on 16 vCPUs (AMD EPYC).", "search for sites and paths on the learned potential PET-MAD-S v1.6.0 (65 atoms): 481 s on 8 vCPUs (AMD EPYC).", "PBEsol single points that steer the search in the DFT code, 5 runs (65 atoms): 76 to 210 s each on 16 vCPUs (AMD EPYC).", "search for sites and paths on the learned potential PET-OMAD-S v1.0.0, corrected to the DFT points so far, 5 runs (65 atoms): 136 to 292 s each on 8 vCPUs (AMD EPYC).", "PBEsol points that settle a minimum, and its search for lower states, in the DFT code, 3 runs (65 atoms): 430 to 469 s each on 16 vCPUs (AMD EPYC).", "PBEsol points that settle a saddle, and its search for lower states, in the DFT code, 4 runs (65 atoms): 429 to 1,035 s each on 16 vCPUs (AMD EPYC).", "PBEsol single point of a clean slab, with the search for lower states, in the DFT code (64 atoms): 304 s on 16 vCPUs (AMD EPYC).", "PBEsol states of a free atom in the DFT code (1 atoms): 10 s on 8 vCPUs (AMD EPYC).", "PBEsol single points for the adatom's vibrations in the DFT code, 3 runs (65 atoms): 204 to 218 s each on 16 vCPUs (AMD EPYC).", "r²SCAN+rVV10 single point of a clean slab, with the search for lower states, in the DFT code (64 atoms): 448 s on 16 vCPUs (AMD EPYC).", "r²SCAN+rVV10 states of a free atom in the DFT code (1 atoms): 25 s on 8 vCPUs (AMD EPYC).", "r²SCAN+rVV10 points that settle a minimum, and its search for lower states, in the DFT code (65 atoms): 762 s on 16 vCPUs (AMD EPYC).", "r²SCAN+rVV10 points that settle a saddle, and its search for lower states, in the DFT code, 3 runs (65 atoms): 1,207 to 1,537 s each on 16 vCPUs (AMD EPYC).", "RPBE relaxation of a bulk metal in the DFT code (2 atoms): 8 s on 8 vCPUs (AMD EPYC).", "RPBE relaxation of a clean slab, 2 runs (64 atoms): 275 to 700 s each on 16 vCPUs (AMD EPYC).", "RPBE single point of a clean slab, with the search for lower states, in the DFT code (64 atoms): 971 s on 16 vCPUs (AMD EPYC).", "RPBE states of a free atom in the DFT code (1 atoms): 9 s on 8 vCPUs (AMD EPYC).", "RPBE points that settle a minimum, and its search for lower states, in the DFT code (65 atoms): 1,165 s on 16 vCPUs (AMD EPYC).", "RPBE points that settle a saddle, and its search for lower states, in the DFT code, 3 runs (65 atoms): 1,503 to 2,772 s each on 16 vCPUs (AMD EPYC).", "r²SCAN+rVV10 points that settle a saddle, and its search for lower states, in the DFT code (65 atoms): 83 s on one H100.", "RPBE points that settle a saddle, and its search for lower states, in the DFT code (65 atoms): 105 s on one H100."]}